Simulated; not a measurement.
{"formula": "MgCr5S8", "space_group": "I-4m2", "property": "refractive index and optical absorption", "method": {"name": "r²SCAN by independent particles, moved to HSE06's gap, without excitons, local fields, phonons or spin–orbit coupling", "program": "dft", "known_error": "We have no test on magnets, and in our tests on 54 other crystals with direct gaps over 1.2 eV, it missed the refractive index measured below the gap by 3% on average."}, "notes": ["HSE06 can open a false gap in a magnetic chalcogenide, pnictide or intermetallic compound of V, Cr, Fe, Co or Ni that is really a metal, or make a real gap far too wide: in one of our tests three times the measured one.", "The onsets share the error of HSE06's gap. In our tests on 44 magnetic insulators of 3d metals, HSE06 missed the measured gap, mostly an edge of absorption, by 0.7 eV on average, and was usually too wide.", "Coordinates of k are in the reciprocal axes of the conventional cell.", "The remaining notes are on the crystal's structure and ground state.", "r²SCAN can choose the wrong magnetic order, or give one to a crystal that really has none."], "caution": "Some of these results are doubtful; see the notes after them.", "structure": {"cell": {"a": 7.321, "c": 9.638}, "sites": [["Mg", "2a", 0, 0, 0], ["Cr", "2c", 0, 0.5, 0.25], ["Cr", "8i", 0.2509, 0, 0.3752], ["S", "8i", 0.2178, 0, 0.6279], ["S", "8i", 0.2825, 0, 0.1286]], "relaxed_in": "r²SCAN", "starting_structure": "a calculated one from the Alexandria database"}, "values": {"refractive_index_at_long_wavelengths": 2.81, "electronic_permittivity": 7.87, "refractive_index_at_589_nm": 3.26, "refractive_index_at_589_nm_by_polarisation": {"across c": 3.19, "along c": 3.42}, "birefringence_at_long_wavelengths": 0.004, "birefringence_at_589_nm": 0.231, "abbe_number": null, "onset_of_direct_absorption_at_1_per_μm_eV": 1.72, "onset_above_band_gap_eV": 0.47, "onset_of_direct_absorption_at_10_per_μm_eV": 2.21, "direct_absorption_at_589_nm_per_μm": 7.4, "efficiency_of_an_ideal_solar_cell_0.5_μm_thick_by_direct_absorption_percent": 18.9}, "ground_state": {"method": "r²SCAN", "program": "dft", "energy_above_hull_meV_per_atom": 19, "magnetic_order": "ferromagnetic"}, "notes_on_the_results": {"notes": ["Every transition is moved up by 1.17 eV, which makes the least direct gap 1.72 eV, as in HSE06. The band gap in HSE06 is 1.25 eV, and without phonons nothing is absorbed between the two.", "The transition across r²SCAN's least direct gap, at a point near k = (0, 0, 0.39), is weak: its Kane energy 2|p|²/m is 0.05 eV, as a mean over polarisations (0.07 across c and 0.00 along c). That is summed over the 2 transitions within about 0.03 eV of the lowest. The first transition at that point whose mean Kane energy is 1 eV or more lies 1.76 eV higher.", "The polarisations' onsets lie close together: their spread, from where one reaches 1 per μm to where all do, is 0.02 eV.", "Up to 9 eV, the mean ε₂, smoothed, has peaks of 2.6 at 2.3 eV, 6.9 at 3.2 eV, 7.7 at 5.2 eV and 8.2 at 6.5 eV.", "Light of 589 nm lies above the direct gap, so the index there is the real part of a complex one, which we haven't tested and which can change fast with the wavelength. The mean index rises by 0.0712 from 656 to 486 nm, for an Abbe number of 31.6, which doesn't count, since the crystal absorbs at or near those wavelengths.", "Sunlight (AM1.5G) offers 37.4 mA/cm² above the band gap of 1.25 eV, of which a film 500 nm thick on a mirror, with no reflection at its front, absorbs 21.7 by direct transitions. With only the radiative loss of a perfect absorber with that gap, a film's efficiency would be 18.9%. With so indirect a gap a real film also absorbs with a phonon's help, as silicon does, and could be far more efficient. That is as uncertain as the absorption near the edge.", "The shift exceeds the gap that it corrects, so the strength of the absorption near the edge is uncertain. Where that absorption is strong, the index is uncertain too, even at long wavelengths. In a magnet one shift for all transitions is crude, and those within an ion's own shell, which colour many such crystals, are missing.", "The remaining notes are on the crystal's structure and ground state.", "The crystal's relaxation began in space group F-43m with 14 atoms in the primitive cell, and didn't keep that symmetry.", "The gap depends on the magnetic order: on the k-points of the final runs in r²SCAN, an order with opposed spins at +7.7 meV per Cr has a gap about 0.4 eV wider than the given order's.", "Calculated moments can open a gap as narrow as this crystal's in one that is really a metal, as r²SCAN's do in TaSe₂, though a real gap may also be wider."]}, "run_times": {"this_property": ["HSE06 single point with band energies (14 atoms, 3×3×3 k-mesh, bands at 6 k-points, spin-polarised): 67 s on 16 vCPUs (AMD EPYC).", "r²SCAN single point with independent-particle optics, 2 runs (14 atoms, 144 k-points, spin-polarised): 83 s (1 k-point for the optics, 45 empty bands) and 14 min (77 empty bands) on 4 vCPUs (AMD EPYC).", "Together these used 79 vCPU-minutes."]}}